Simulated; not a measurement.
{"formula": "CdGa4Sb4S", "space_group": "R3m", "property": "electronic permittivity and Born charges", "method": {"name": "HSE06 perturbation theory, with the ions held, on the structure from r²SCAN+rVV10", "program": "dft", "known_error": "In our tests of HSE06 on 19 crystals without moments, the electronic permittivity was typically 2% from the measured one, and at worst 35% too low."}, "notes": ["The structure's stability wasn't tested in HSE06.", "The remaining notes are on the crystal's structure and ground state.", "The ground state's two gaps alone don't show whether spin–orbit coupling has inverted the bands.", "With spin–orbit coupling a gap in r²SCAN+rVV10 is usually too narrow, unless the bands are inverted, so it needn't be nearer the real one than the gap without."], "caution": "Some of these results are doubtful; see the notes after them.", "structure": {"cell": {"a": 4.289, "c": 52.384}, "sites": [["Cd", "3a", 0, 0, 0], ["Ga", "3a", 0, 0, 0.1961], ["Ga", "3a", 0, 0, 0.3946], ["Ga", "3a", 0, 0, 0.5969], ["Ga", "3a", 0, 0, 0.7952], ["Sb", "3a", 0, 0, 0.1455], ["Sb", "3a", 0, 0, 0.5463], ["Sb", "3a", 0, 0, 0.7446], ["Sb", "3a", 0, 0, 0.9471], ["S", "3a", 0, 0, 0.3505]], "relaxed_in": "r²SCAN+rVV10", "starting_structure": "a calculated one, made by putting other elements into a structure from the Materials Project or the Crystallography Open Database and relaxing it with the learned potential PET-OMat"}, "values": {"electronic_permittivity": null, "refractive_index": null, "principal_refractive_indices": null, "birefringence": null, "reflectance_below_the_gap": null, "electronic_polarisability_Å3_per_formula_unit": null, "electronic_permittivity_tensor": null, "born_charges_e": null}, "ground_state": {"method": "r²SCAN+rVV10", "program": "dft", "energy_above_hull_meV_per_atom": 8, "magnetic_order": "none"}, "notes_on_the_results": {"notes": ["The numbers that follow are only as calculated, and are too unsure to count as results. The response to a field didn't converge with the k-points of our usual mesh, and no finer one was run.", "Electronic permittivity ε∞, with the ions held: 10.38 in the plane of a and b and 9.55 along c, with a mean of 10.10. Well below the gap and above the vibrations, the mean gives a refractive index of 3.178, and the birefringence is 0.131, with the lower index for a field along c.", "Born charges in e, as means over directions, with their range over an element's sites: Cd +2.37, Ga +1.67 to +2.43, Sb −1.78 to −1.63, S −3.10.", "Where the gap without exact exchange is narrow or closed, as it is here, HSE06's electronic permittivity can be far off.", "Spin–orbit coupling more than halves the gap in r²SCAN+rVV10, so these values, which leave it out, may be far off.", "The remaining notes are on the crystal's structure and ground state.", "In r²SCAN+rVV10, a gap as narrow as this crystal's is often half the real one, or less."]}, "run_times": {"this_property": ["HSE06 single point (10 atoms, 25 k-points): 44 s on 16 vCPUs (Intel Xeon).", "HSE06 DFPT permittivity and Born charges with their ground state (10 atoms, 25 k-points): 8.6 min on 16 vCPUs (AMD EPYC).", "Together these used 2.5 vCPU-hours."]}}